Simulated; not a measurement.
{"material": "amorphous Si₂₉Ag₈S₆₃", "nominal_atomic_percent": {"Ag": 8.0, "S": 63.0, "Si": 29.0}, "how_its_cells_were_made": "The learned potential PET-MAD-S 1.6 cooled 6 melts of about 100 atoms (starting temperature 1700 to 2000 K) at 19 to 22 K/ps, under 1 GPa and with its pressure corrected to DFT's, to 45% of their starting temperature, and then to 300 K in a few ps. VASP, in r²SCAN+rVV10 without spin, then relaxed each glass's atoms and volume at 0 K. The melts were cooled under a load, which was chosen to bring six trial glasses near their measured densities. So fast a quench leaves more disorder than a real glass has, and the composition may really crystallise or unmix.", "cell": "Number 3 of 6. One cell's values scatter about the glass's.", "atoms_in_the_cell": {"Ag": 8, "S": 63, "Si": 29}, "structure": {"method": "A learned potential's quench, last relaxed in r²SCAN+rVV10 by our DFT code.", "cubic_cell_side_angstrom": 13.303, "positions_angstrom": {"Ag": [[7.65, 8.78, 11.18], [5.87, 0.74, 9.38], [6.79, 3.15, 10.84], [11.26, 10.21, 5.29], [6.76, 12.25, 7.12], [5.66, 13.18, 13.2], [9.03, 11.32, 10.28], [9.28, 8.83, 7.07]], "S": [[9.32, 1.04, 5.91], [12.45, 7.81, 11.3], [2.1, 10.86, 7.26], [12.71, 10.93, 9.76], [1.82, 0.87, 5.51], [2.34, 5.21, 2.36], [12.39, 1.75, 4.06], [0.76, 5.34, 9.15], [7.62, 6.23, 7.68], [6.49, 12.55, 4.16], [10.61, 4.62, 0.75], [4.47, 5.08, 12.94], [4.52, 13.18, 7.22], [4.78, 6.66, 4.52], [6.86, 12.41, 10.97], [3.78, 9.77, 4.4], [1.4, 4.29, 5.76], [5.11, 3.07, 9.01], [0.09, 11.72, 3.58], [10.51, 11.5, 12.38], [12.13, 2.74, 7.2], [10.91, 0.54, 1.5], [5.36, 10.04, 8.66], [2.8, 5.12, 9.48], [2.23, 8.68, 10.06], [7.26, 9.14, 4.38], [3.08, 7.45, 7.22], [9.56, 11.7, 3.62], [11.07, 5.76, 8.21], [1.08, 12.86, 2.13], [5.35, 8.16, 1.56], [2.93, 2.19, 11.83], [8.28, 1.84, 2.89], [12.17, 12.2, 6.53], [7.91, 6.33, 12.52], [6.52, 3.54, 5.62], [10.66, 7.84, 5.3], [12.29, 5.02, 3.55], [12.95, 8.76, 7.55], [1.19, 7.67, 4.27], [2.32, 7.82, 0.09], [5.43, 9.36, 11.96], [3.77, 2.09, 1.81], [7.15, 4.76, 2.28], [0.79, 5.12, 12.56], [9.34, 1.61, 11.97], [11.8, 3.22, 10.38], [4.21, 11.6, 1.13], [9.45, 8.44, 9.66], [10.41, 0.34, 9.12], [12.82, 0.48, 11.91], [9.55, 4.48, 5.14], [9.46, 7.18, 2.42], [3.44, 12.01, 10.39], [12.54, 7.79, 1.38], [6.35, 2.26, 13.1], [8.9, 11.23, 7.6], [7.6, 10.74, 1.14], [1.66, 1.95, 8.88], [8.7, 5.13, 10.95], [0.76, 10.57, 12.69], [8.69, 3.16, 8.49], [0.31, 2.72, 0.97]], "Si": [[8.43, 0.15, 4.2], [12.02, 7.01, 6.69], [11.32, 6.21, 2.03], [5.33, 8.51, 3.65], [13.27, 13.27, 5.03], [10.15, 12.86, 7.18], [10.77, 0.38, 12.63], [7.59, 10.93, 3.26], [0.06, 3.33, 8.9], [1.99, 3.13, 2.27], [3.12, 7.88, 5.15], [3.22, 3.07, 9.89], [2.56, 5.71, 0.29], [10.72, 2.42, 8.76], [7.93, 3.66, 3.98], [9.21, 6.44, 9.16], [0.32, 7.14, 12.95], [3.84, 11.56, 8.31], [0.16, 5.96, 5.09], [1.74, 8.89, 8.0], [8.16, 4.37, 6.75], [8.77, 5.63, 1.14], [1.15, 2.62, 4.44], [5.55, 10.14, 0.71], [12.86, 1.03, 1.93], [12.55, 11.71, 11.73], [4.4, 2.93, 13.2], [0.43, 9.44, 10.89], [5.34, 11.03, 10.57]]}}, "density": {"method": "The volume that VASP's r²SCAN+rVV10 gave after the learned potential's quench.", "known_error": "It was about 4% under the measured density in 32 chalcogenide glasses and films.", "g_per_cm3": 2.61}, "thermal_conductivity": {"method": "Calculated by the harmonic theory of Allen and Feldman, in r²SCAN+rVV10 without spin, by our plane-wave PAW DFT code. That relaxed the cell's atoms again at its volume, to 0.003 eV/Å, and found its force constants by perturbation theory, at 420 eV and Γ. They were interpolated to 4×4×4 wavevectors, with the long-ranged forces of the Born charges. A mode's diffusivity sums its couplings to the others by the heat flux, and we gave that sum's delta function a Gaussian's standard deviation of 0.76 meV, which is four spacings of the lower half of the modes. The modes have Bose–Einstein statistics, and the structure is frozen at every temperature. Anharmonicity, the long free paths of sound waves, any electrons' heat and a film's interfaces are left out.", "known_error": "It usually reads low, and it failed its check on changes. For about 35 chalcogenide glasses and films at room temperature, it gave a median of about 0.75 of the measured value, and 0.6 to 1.15 for eight in ten. Most bulk selenides read about 0.7, as did Ge₂Sb₂Te₅, the best-measured film, while one laboratory's films and two Te-rich glasses mostly read high. It followed the changes among bulk Ge–Ga–Se glasses, but among like tellurides it did worse than assuming none. Other temperatures are unchecked, and many such glasses soften or crystallise below 600 K.", "at_300_k_w_per_m_k": 0.266, "along_x_y_and_z_at_300_k_w_per_m_k": [0.21, 0.258, 0.33], "by_temperature_w_per_m_k": {"100 K": 0.189, "150 K": 0.224, "200 K": 0.244, "250 K": 0.257, "300 K": 0.266, "400 K": 0.276, "500 K": 0.281, "600 K": 0.284}}, "dielectric_response": {"method": "Perturbation theory in r²SCAN+rVV10 by our DFT code, on one shifted k-point, with the ions' part from the harmonic modes at Γ. One soft mode can dominate that part in a cell.", "known_error": "These weren't checked against measurements, and defect levels in a quenched cell's gap can inflate them. In 99 chalcogenide cells the electronic constant was a median 6% above that of a method in VASP, and the static one 9%.", "electronic_dielectric_constant": 4.86, "static_dielectric_constant": 7.61, "mean_born_charges_e": {"Ag": 0.89, "S": -1.28, "Si": 2.53}}, "run_times": ["r²SCAN+rVV10 relaxation, perturbation theory with a field and Allen–Feldman sums in our DFT code (100 atoms): 665 s on 16 vCPUs (AMD EPYC)."]}